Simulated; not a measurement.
{"formula": "La2VPt3Si4", "space_group": "P-4m2", "property": "altermagnetism and spin splitting", "method": {"name": "r²SCAN", "program": "dft", "known_error": "Its classing of a given order agreed with a second analysis for all 137 antiferromagnets in our tests, so it is as sure as the calculated order and structure."}, "notes": ["In the calculated order, spins are opposed in all of the V–V pairs at 4.26 Å and in none at 6.02 Å. The real crystal's pattern can be another.", "The values leave out spin–orbit coupling.", "The remaining notes are on the crystal's structure and ground state.", "r²SCAN can give a metal moments that are too large, or that the real one lacks, and can choose the wrong order."], "structure": {"cell": {"a": 4.258, "c": 10.164}, "sites": [["La", "2g", 0, 0.5, 0.2564], ["V", "1a", 0, 0, 0], ["Pt", "1b", 0.5, 0.5, 0], ["Pt", "2g", 0, 0.5, 0.6179], ["Si", "1c", 0.5, 0.5, 0.5], ["Si", "1d", 0, 0, 0.5], ["Si", "2g", 0, 0.5, 0.8664]], "relaxed_in": "r²SCAN", "starting_structure": "a calculated one from the Alexandria database"}, "values": {"is_altermagnet": false, "largest_spin_moment_within_a_sphere_μB": 1.93}, "ground_state": {"method": "r²SCAN", "program": "dft", "energy_above_hull_meV_per_atom": 16, "magnetic_order": "antiferromagnetic"}, "notes_on_the_results": {"notes": ["It isn't an altermagnet, since a translation takes one spin's atoms to the other's, which makes the two spins' bands the same at every k-point. None of the orders that were searched is one."]}}